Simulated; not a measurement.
{"formula": "Gd2O2S", "space_group": "P-3m1", "property": "electric field gradients and quadrupole couplings", "method": {"name": "r²SCAN", "program": "dft", "known_error": "In our tests on 74 crystals, none a known magnet or with a U, 83 quadrupole couplings lay typically 10% from the measured ones, but small ones can be far off, and in four salts with nearly degenerate d orbitals Fe's Mössbauer splittings were mostly 1.6 to 3 times too large."}, "notes": ["The gradients are for atoms at rest. Vzz is the tensor's principal value of largest size. A coupling is the size of eQVzz/h, for the isotope's tabulated quadrupole moment Q (Stone, IAEA, INDC(NDS)-0833, 2021).", "Spin–orbit coupling is left out, which can move the gradients at and beside Gd. In our tests it moved some heavy elements' by next to nothing, and Bi's in Bi₂Se₃ by over half.", "The gradient at Gd is less sure than the known error says: in our tests on three metals, Gd's was 0.4 to 1.6 times the measured one.", "The gradients are those of the magnetic state, whose order, uneven filling of the orbitals or slight distortion can give a site a gradient or an asymmetry that the structure's symmetry forbids. Where it makes a site's atoms differ, the largest is given. An NQR line leaves out the hyperfine field of that order, which would split it.", "The remaining notes are on the crystal's structure and ground state.", "The gap in r²SCAN is typically 20 to 30% too narrow, by our tests.", "r²SCAN can choose the wrong magnetic order, or give one to a crystal that really has none."], "structure": {"cell": {"a": 3.854, "c": 6.67}, "sites": [["Gd", "2d", "1/3", "2/3", 0.2816], ["O", "2d", "1/3", "2/3", 0.6288], ["S", "1a", 0, 0, 0]], "relaxed_in": "r²SCAN", "starting_structure": "a measured one from the Crystallography Open Database"}, "values": {"sites": {"Gd": {"Vzz_1e21_V_per_m2": 1.44, "asymmetry": 0.01, "isotope": "155Gd", "quadrupole_coupling_size_MHz": 44.3, "highest_NQR_line_MHz": 22.1}, "O": {"Vzz_1e21_V_per_m2": -1.41, "asymmetry": 0.01, "Vzz_axis": "along c (towards a neighbouring Gd)", "isotope": "17O", "quadrupole_coupling_size_MHz": 0.871, "highest_NQR_line_MHz": 0.261}, "S": {"Vzz_1e21_V_per_m2": 1.5, "asymmetry": 0.01, "isotope": "33S", "quadrupole_coupling_size_MHz": 2.52, "highest_NQR_line_MHz": 1.26}}}, "ground_state": {"method": "r²SCAN", "program": "dft", "energy_above_hull_meV_per_atom": 0, "magnetic_order": "antiferromagnetic"}, "notes_on_the_results": {"notes": ["By Löwdin's projections, O's p orbital along the axis of Vzz holds 1.67 electrons, and the two across it 1.64 each on average. These counts move charge from anions to cations, so they compare only between sites with like neighbours, and to about 0.03 electron. In our tests an imbalance of under 0.2 electron followed the gradient poorly."]}, "run_times": {"this_property": ["r²SCAN single point with electric field gradients (10 atoms, 288 k-points, spin-polarised): 28 s on 16 vCPUs (AMD EPYC).", "r²SCAN single point (10 atoms, 288 k-points, spin-polarised): 32 s on 16 vCPUs (AMD EPYC).", "Together these used 16 vCPU-minutes."]}}